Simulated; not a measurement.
{"what": "Modifying a surface, as before an etch: added Br, on bare Al(111)", "coverage": "6 Br atoms in the cell, which is 7.3 per nm², or 1/2 for each (1×1) cell of the unreconstructed face", "series": "The coverage changes, through 1, 3, 4, 6, 9 and 12 in the cell.", "method": "Plane-wave PAW DFT in our DFT code, with a smooth cutoff centred on 570 eV, a shifted 4×4 mesh, a dipole correction, and Gaussian smearing of 0.2 eV, extrapolated to zero. Slabs and gases were relaxed in r²SCAN+rVV10. RPBE and rev-vdW-DF2 are single points on the r²SCAN+rVV10 structures and lattice, and of those only rev-vdW-DF2 has dispersion. The cell keeps the untreated lattice, so a modified layer can be strained. Energies have no zero-point, thermal or spin–orbit terms, and none is a barrier. Each slab's energy had a search for lower electronic states, spin-polarised ones included. Each gas is the lowest of a few shapes, in each functional's own lowest spin, which needn't be the measured ground state.", "starting_surface": "Al₆₀, over 82.7 Å². The slab was cut from the bulk crystal, with 5 atomic layers. The lowest 2 are held at the bulk's places.", "search": "Basin hopping with short anneals, on the learned potentials PET-MAD-XS and PET-MAD-S (1.6), which have no spin, tried 9,575 structures, with the added atoms on the surface, in its bonds and beneath it. From the lowest, 400 more were tried on another learned potential. In at least one round the lowest there didn't count, as part of its layer had come off or stood too high. The lowest structures at a lower coverage (repeated at other sites) and with other added elements were also tried here, first on a learned potential. The surface's own atoms could move, but none was added or lost. A structure didn't count if a molecule had come off, if two like added atoms had bonded, if one lay among the held atoms, or if it stood over 6 Å above the starting top. As that limit had refused lower structures here, a last search of 1,751 more, and then on the other potential, allowed 9 Å. DFT calculated 25 of them and relaxed 19, with PET-MAD-S choosing the optimiser's steps. DFT ranked them without spin, apart from the few that had a search for lower states. The lowest in this cell needn't be the real surface's form, nor one that it can reach.", "known_errors": "This kind's check against measurements passed for structures, and missed for energies and levels. In r²SCAN+rVV10, 25 bond lengths of adatoms on metals, Si and Ge were off by a mean 1.3% (0.03 Å), and the commonest site was right in all 30 layers, though for I on Ni(100) the lowest structure was a rebuilt one, and not the measured overlayer. It overbound H, O, Cl and I on metals by a mean 12% of the bond to the free atom (0.41 eV in 14 cases, against a mark of 8%), and by 28% in the four with a halogen. On those 14, rev-vdW-DF2 erred by 12% and RPBE by 5%. They take the lowest calculated coverage, which can be below the measured one. In r²SCAN+rVV10, eight changes of a work function, ionisation energy or electron affinity were off by a mean 38% (0.51 eV, against a mark of 25%), and 11 of 12 measured signs were right. The largest error was 87% (2.6 eV), for O on diamond, where the search found a rebuilt layer that the real surface needn't have. Against nine measured enthalpies of reactions among main-group gases, the bare electronic energies were off by a mean 2% (0.16 eV) in r²SCAN+rVV10, 8% in RPBE, 5% in rev-vdW-DF2 and 2% in HSE06. Against four of tungsten's fluorides, which also lack spin–orbit coupling, r²SCAN+rVV10 overbound by a mean 7% (0.9 eV). Removal energies haven't been checked against measurements, and aren't etch rates. They can jump by several eV between coverages, with how well the hole heals. Of about 1,600 whose remaining atoms another calculation also reached, a fifth were over 10% lower with the rest in its lowest known form. RPBE's removal energies can be far below the others'. In one test each on Si, TiN and HfO₂, relaxing the slabs in RPBE at its own volume raised them by 1, 5 and 19% (up to 0.65 eV), which closed under a fifth of that difference. A second search, twice as hard and from another seed, ended over 0.05 eV a cell above or below the first in 3 of 78 plain overlayers, and in 33 of 76 rebuilt layers. Those 33 differed by a median 3% of the mean reaction energy (0.04 eV), and four by over 10%. On the same structures and one k-point, VASP differed from our DFT code by a mean 0.7% in both 173 reaction energies (0.01 eV) and 100 removal energies (0.03 eV). Lower structures can still have been missed. A rebuilt layer's shift of levels depends on the structure that its search ended in, which all the methods share. In 76 such layers a second search moved it by a mean 22% (0.24 eV) in r²SCAN+rVV10, and by up to 2 eV, with a change of sign. It moved 78 plain overlayers' shifts by a mean 4%, and seven of those by 0.05 to 0.5 eV.", "lowest_structure_in_r²SCAN+rVV10": "Back bonds broken in the cell: 9. Added atoms that lie beneath a neighbour: 3. Atoms other than H, N, O, S and halogens that lie over 1.2 Å from the starting places that they best match: 1 Al (up to 5.8 Å; 1 lifted by over 1.5 Å, and at most 3.8).", "reaction_energies_eV (negative is downhill)": [{"reaction": "1/2 Br₂(g) → Br(surface)", "mean_from_the_starting_surface": {"r²SCAN+rVV10": -1.94, "RPBE": -1.46, "rev-vdW-DF2": -1.82}, "methods_on_its_sign": "they agree", "mean_from_4_to_6_in_the_cell": {"r²SCAN+rVV10": -2.05, "RPBE": -1.49, "rev-vdW-DF2": -1.87}}, {"reaction": "Br(g) → Br(surface)", "mean_from_the_starting_surface": {"r²SCAN+rVV10": -3.11, "RPBE": -2.58, "rev-vdW-DF2": -3.06}, "methods_on_its_sign": "they agree"}, {"reaction": "HBr(g) → Br(surface) + 1/2 H₂(g)", "mean_from_the_starting_surface": {"r²SCAN+rVV10": -1.42, "RPBE": -0.99, "rev-vdW-DF2": -1.37}, "methods_on_its_sign": "they agree"}], "taking_off_an_atom": {"about": "The energy to take one atom of the surface into the gas, alone or with ligands from within 5 Å. PET-MAD-S ranked up to 12 unlike atoms that have enough within that reach, mostly with only their own and the nearest others, and DFT relaxed what the easiest of those left behind. That had no further search, so each value is an upper bound on its reaction's energy in this cell. A lone atom was taken from a modified site. Bonds and moves are net changes, since a like atom can drop into the hole. Only these products were tried.", "from_this_surface": [{"leaves_as": "AlBr₂(g)", "its_unpaired_electrons_in_r²SCAN+rVV10": 1, "energy_eV": {"r²SCAN+rVV10": 2.53, "RPBE": 1.75, "rev-vdW-DF2": 2.42}, "methods_on_the_sign": "they agree", "bonds_cut": {"Al–Br": 2}, "net_bonds_gained_by_the_rest": {"Al–Br": 1}, "its_ligands": "It had 2 of its 2 ligands already.", "atoms_tried": 9, "largest_move_of_the_rest_Å": 1.32}, {"leaves_as": "AlBr(g)", "its_unpaired_electrons_in_r²SCAN+rVV10": 0, "energy_eV": {"r²SCAN+rVV10": 2.37, "RPBE": 1.7, "rev-vdW-DF2": 1.94}, "methods_on_the_sign": "they agree", "bonds_cut": {"Al–Br": 3}, "net_bonds_gained_by_the_rest": {"Al–Br": 2}, "its_ligands": "It had 1 of its 1 ligand already.", "atoms_tried": 8, "largest_move_of_the_rest_Å": 2.4}, {"leaves_as": "AlBr₃(g)", "its_unpaired_electrons_in_r²SCAN+rVV10": 0, "energy_eV": {"r²SCAN+rVV10": 1.32, "RPBE": 0.36, "rev-vdW-DF2": 1.33}, "methods_on_the_sign": "they agree", "bonds_cut": {"Al–Br": 2}, "net_bonds_gained_by_the_rest": {"Al–Br": 1}, "its_ligands": "It had 3 of its 3 ligands already.", "atoms_tried": 7, "largest_move_of_the_rest_Å": 1.28}], "from_the_starting_surface": [{"leaves_as": "Al(g)", "its_unpaired_electrons_in_r²SCAN+rVV10": 1, "energy_eV": {"r²SCAN+rVV10": 4.39, "RPBE": 3.73, "rev-vdW-DF2": 3.83}, "methods_on_the_sign": "they agree", "bonds_cut": {"Al–Al": 9}, "atoms_tried": 1, "largest_move_of_the_rest_Å": 0.04}]}, "the_modified_layer": {"about": "All in r²SCAN+rVV10, as means over each group. For the surface's own atoms, two numbers are the values before and after the modification. Bonds are judged by distance. A back bond joins two of the starting surface's atoms, other than H and terminal groups, and counts as broken once it's 25% longer or another atom has gone into it. ICOHP (more negative for a stronger covalent bond, and not a bond energy) and the bond order ICOBI come from our DFT code's own, still provisional projection, and compare only between bonds of the same elements. Bader's charges are left out where their basins are in doubt. Löwdin's depend on the projection, and show only trends.", "added_atoms": [{"atoms": "2 Br, bonded to 2 Al", "height_over_those_Å": 1.97, "Bader_charge_e": -0.83, "Löwdin_charge_e": -0.08, "Br–Al": {"length_Å": 2.525, "range_Å": [2.47, 2.57], "ICOHP_eV": -3.57, "ICOBI": 0.5}}, {"atoms": "2 Br, bonded to 2 Al, with at least one of those over 0.6 Å above it", "height_over_those_Å": 0.87, "Bader_charge_e": -0.81, "Löwdin_charge_e": -0.15, "Br–Al": {"length_Å": 2.572, "range_Å": [2.35, 2.79], "ICOHP_eV": -3.73, "ICOBI": 0.51}}, {"atoms": "1 Br, bonded to 1 Al", "height_over_those_Å": 2.22, "Bader_charge_e": -0.78, "Löwdin_charge_e": -0.23, "Br–Al": {"length_Å": 2.24, "ICOHP_eV": -6.84, "ICOBI": 0.98}}, {"atoms": "1 Br, bonded to 1 Al, with at least one of those over 0.6 Å above it", "height_over_those_Å": -0.69, "Bader_charge_e": -0.8, "Löwdin_charge_e": -0.22, "Br–Al": {"length_Å": 2.303, "ICOHP_eV": -5.87, "ICOBI": 0.8}}], "lowest_and_highest_added_atom_over_the_starting_top_Å": [1.89, 6.06], "mean_distance_to_the_nearest_like_added_atom_Å": {"Br": 3.62}, "the_surface's_atoms": [{"atoms": "6 Al, bonded to 1 Br of the added atoms", "rise_Å": 0.0, "Bader_charge_e": [0.01, 0.35], "change_of_Löwdin_charge_e": 0.08, "back_bonds_an_atom": {"before": 9.0, "kept": 8.2, "broken": 0.8}, "kept_back_bonds": {"to": "Al", "length_Å": [2.834, 2.839], "ICOHP_eV": [-1.94, -1.94], "ICOBI": [0.301, 0.293]}}, {"atoms": "1 lifted Al, bonded to 4 Br of the added atoms", "rise_Å": 3.84, "Bader_charge_e": [0.01, 2.38], "change_of_Löwdin_charge_e": 0.66, "back_bonds_an_atom": {"before": 9.0, "kept": 0.0, "broken": 9.0}}], "broken_back_bonds_in_the_cell": 9}, "levels_eV": {"work_function_before_and_after": {"r²SCAN+rVV10": [4.19, 5.3], "RPBE": [4.02, 5.13], "rev-vdW-DF2": [4.24, 5.37]}, "its_change": {"r²SCAN+rVV10": 1.11, "RPBE": 1.11, "rev-vdW-DF2": 1.12}}, "other_structures": {"others_that_r²SCAN+rVV10_relaxed_to_within_0.01_to_0.2_eV_a_cell": 2, "some_with_other_sites_or_bonds (which needn't be the next lowest)": [{"r²SCAN+rVV10_energy_above_this_one_eV_a_cell": 0.0, "added_atoms": "2 Br bonded to 1 Al, with at least one of those over 0.6 Å above it; 2 Br bonded to 2 Al; 1 Br bonded to 1 Al; 1 Br bonded to 2 Al, with at least one of those over 0.6 Å above it. Broken bonds of the surface's own: 9."}, {"r²SCAN+rVV10_energy_above_this_one_eV_a_cell": 0.26, "added_atoms": "2 Br bonded to 1 Al; 2 Br bonded to 2 Al; 2 Br bonded to 2 Al, with at least one of those over 0.6 Å above it. Broken bonds of the surface's own: 9."}, {"r²SCAN+rVV10_energy_above_this_one_eV_a_cell": 0.27, "added_atoms": "4 Br bonded to 2 Al; 2 Br bonded to 1 Al. Broken bonds of the surface's own: 14."}]}, "structure": {"about": "Relaxed in r²SCAN+rVV10, in Cartesian Å, and without its 36 deepest atoms.", "cell": [[9.77, 0.0, 0.0], [-4.885, 8.461, 0.0], [0.0, 0.0, 29.0]], "added": ["Br 4.80 5.58 17.35", "Br -2.48 5.86 14.45", "Br 3.86 7.39 14.16", "Br 4.26 3.70 14.11", "Br 1.88 1.36 13.25", "Br 0.22 8.28 13.19"], "others": ["Al 5.10 5.65 15.14", "Al 4.06 7.03 11.40", "Al 4.10 4.24 11.39", "Al 6.51 5.61 11.29", "Al 1.59 2.91 11.28", "Al -0.87 6.98 11.25", "Al -3.31 8.35 11.23", "Al 6.59 0.06 11.23", "Al -0.81 4.23 11.21", "Al 1.64 5.63 11.20", "Al 6.55 2.86 11.16", "Al 8.92 1.43 11.15", "Al 3.28 2.81 9.05", "Al 3.26 0.01 9.01", "Al 0.85 1.41 8.98", "Al 0.79 7.08 8.97", "Al 5.67 1.41 8.96", "Al 3.28 5.63 8.92", "Al 5.68 4.24 8.89", "Al 0.80 4.24 8.89", "Al 5.68 7.02 8.88", "Al -1.65 5.63 8.87", "Al 3.27 8.43 8.87", "Al 8.13 2.83 8.87"]}, "second_code": {"method": "r²SCAN+rVV10 single points on the same structures, in our DFT code and in VASP (600 eV), in eV. Both use one k-point, so they compare the codes and aren't converged values.", "1/2 Br₂(g) → Br(surface)": {"our DFT code": -1.99, "VASP": -2.0}}, "run_times": ["r²SCAN+rVV10 relaxation of the starting surface in our DFT code, with other functionals' single points (60 atoms): 284 s on 16 vCPUs (AMD EPYC).", "r²SCAN+rVV10 relaxations of a gas in our DFT code, with other functionals' single points, 8 runs (1 to 4 atoms): 29 to 1,477 s each on 8 vCPUs (AMD EPYC, AMD EPYC 9755, Intel Xeon).", "relaxations with the treatment undone, on the learned potential PET-MAD-S (1.6): 12 s on 32 vCPUs (Intel Xeon 6975P-C).", "r²SCAN+rVV10 relaxations of the surfaces that products leave behind, in our DFT code, with other functionals' single points, 2 runs (59 to 63 atoms): 225 to 780 s each on 32 vCPUs (Intel Xeon, Intel Xeon 6975P-C).", "basin hopping on the learned potentials PET-MAD-XS and PET-MAD-S (1.6), 3 runs (66 atoms): 710 to 1,108 s each on 16 vCPUs (AMD EPYC, Intel Xeon).", "relaxations with a learned potential, and not DFT, 5 runs (66 atoms): 1 to 24 s each on one shared H100.", "r²SCAN+rVV10 relaxations of a coverage's candidates in our DFT code, with other functionals' single points, 2 runs (66 atoms): 679 to 1,811 s each on 32 vCPUs (AMD EPYC, Intel Xeon 6975P-C).", "a look for atoms to remove, on the learned potential PET-MAD-S (1.6): 57 s on 32 vCPUs (AMD EPYC 9755).", "single point with r²SCAN+rVV10 in our DFT code, 2 runs (60 to 66 atoms): 74 to 80 s each on 16 vCPUs (AMD EPYC, Intel Xeon 6975P-C)."]}